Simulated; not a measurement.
{"material": "Fddd TiGe₂(010) on Pm-3m LaZn(100)", "family": "joints between two conductors", "design": {"substrate": "LaZn", "film": "TiGe2", "fit": 1}, "method": "One abrupt interface between two stoichiometric slabs in vacuum, at 0 K, with the film strained to the substrate. Indices are on the axes of each space group's standard setting. Each crystal was relaxed beforehand in r²SCAN+rVV10 in VASP. The learned potential PET-MAD ranked its faces and endings, and with D3 chose the arrangement, and but for magnetic metals and some other magnets set the film's thinning and inner displacements and each slab's far face, which DFT holds as they are. r²SCAN+rVV10 in our DFT code (PAW, 480 eV, dipole correction) relaxed up to 6 Å on each side of the interface, and the same atoms of each slab alone, for up to three pairs of endings. The values are those of the pair with the highest work of separation less the cost of its two cuts, which is the potential's less what the bare slabs gain in DFT.", "check_against_measurements": {"summary": "The works were compared with published values for 30 pairs. The 6 pairs of solid elements, whose values rest on estimated surface energies, were 0.27 J/m² off (root mean square), but the 24 of a metal on a carbide, nitride or boride, mostly measured as liquid drops and then raised by 28% (the median by which the solid metals' calculated surface energies exceed their liquids' measured surface tensions), were 1.3 J/m² too high on average, and their differences hardly beat predicting none (1.15 against 1.26 J/m²). The work functions of 41 faces, nearly all of elements, were 0.31 eV off, and 0.11 eV too low on average. Works between other compounds, and the distance, are unchecked. About a fifth of the library was added after this comparison: most of its magnets, ordered alloys and semimetals, every crystal of over 24 atoms, and those with Pr, Nd or a noble gas.", "properties": {"work of separation": {"bar": "missed, with an error in a change of 1.18 J/m², against a bar of 0.45 and 1.44 for predicting no change", "least_change_taken_as_resolved": "1.45 J/m²"}, "contact potential": {"bar": "missed, with an error in a change of 0.41 eV, against a bar of 0.30 and 0.82 for predicting no change", "least_change_taken_as_resolved": "0.45 eV"}}}, "warnings": ["Nothing tests how far the two crystals would react in time, or whether this interface could be grown. Other faces, endings or oxygen contents can give very different values."], "caution": "Some of these results are doubtful; see the notes after them.", "substrate": {"formula": "LaZn", "space_group": "Pm-3m", "lattice_lengths_A": [3.736, 3.736, 3.736], "face": "(100)", "cells_in_the_ending": 1, "outer_planes_before_relaxing": "Zn, La at 1.9 Å", "on_the_relaxed_bare_face": "each element's outermost atom lies at a depth of 0.0 Å for Zn and 1.8 Å for La", "bare_work_function_eV": 4.15}, "film": {"formula": "TiGe2", "space_group": "Fddd", "lattice_lengths_A": [5.016, 8.589, 8.74], "face": "(010)", "cells_in_the_ending": 1, "outer_planes_before_relaxing": "Ge, Ti at 0.7 Å, Ge at 1.4 Å, Ge at 2.1 Å", "on_the_relaxed_bare_face": "each element's outermost atom lies at a depth of 0.0 Å for Ge and 0.8 Å for Ti", "note": "The lattice lengths are the unstrained crystal's, and the bare levels the strained film's.", "bare_work_function_eV": 4.78}, "fit": "3 cells of TiGe₂(010) on 5 of LaZn(100), with [10-1] along [011], in 69.8 Å² and 94 atoms; the film is strained by +4.9% and +1.2% in the plane and −1.2% along its normal", "values": {"work_of_separation_J_per_m2": 2.6, "shortest_distance_across_A": 2.5, "contact_potential_eV": 0.63}, "standard_errors": {"work_of_separation_J_per_m2": 0.07, "contact_potential_eV": 0.6, "shortest_distance_across_A": 0.22}, "definitions": {"work_of_separation_J_per_m2": "The energy to part the interface into two relaxed slabs, with the film still strained.", "shortest_distance_across_A": "The shortest distance between an atom of the substrate and one of the film.", "contact_potential_eV": "The film's work function less the substrate's, on the bare faces that join.", "standard_errors": "Rough allowances for tied endings, a field in a slab, charge in r²SCAN's bands or a semimetal's gap on the k-mesh. They aren't statistical, and leave out the method's own error."}, "search": ["the learned potential PET-MAD, with D3's dispersion, relaxed 32 placings of 2 pairs of endings, and has a work of separation of 2.69 J/m² for this one", "LaZn ends, before relaxing and in one cell of its face, in Zn, La at 1.9 Å", "TiGe₂ ends, before relaxing and in one cell of its face, in Ge, Ti at 0.7 Å, Ge at 1.4 Å, Ge at 2.1 Å"], "other_endings": ["in the same DFT with LaZn ending in La, Zn at 1.9 Å, which ranks 0.15 J/m² behind: contact potential +1.84 eV and work of separation 2.47 J/m², with a bare work function of 2.95 eV for LaZn and Ge–La nearest across (its joined cell's furthest atom, of Ge, moved 1.58 Å; less sure, for a rearranged joined cell and a rearranged bare slab)", "another pair of endings ties with the first, in this ranking or in the potential's alone, so its values could have come first"], "bonding": "shortest distance across 2.50 Å (Ge–Zn, the film's atom first); contacts within 1.17 times their covalent radii and 0.7 Å of both atoms' shortest: Ge–Zn 15.8 per nm² at 2.50–2.74 Å, Ti–Zn 11.5 per nm² at 2.72–3.28 Å, Ge–La 5.7 per nm² at 3.10–3.37 Å, Ti–La 1.4 per nm² at 3.45 Å", "structure": {"cell_A": [[3.736, 3.736, 0.0], [-11.209, 7.473, 0.0], [0.0, 0.0, 38.4]], "symbols": "La Zn La Zn La Zn La Zn La Zn La Zn La Zn La Zn La Zn La Zn La Zn La Zn La Zn La Zn La Zn La Zn La Zn La Zn La Zn La Zn Ge Ti Ge Ge Ti Ge Ge Ti Ge Ge Ti Ge Ge Ti Ge Ge Ti Ge Ge Ti Ge Ge Ti Ge Ge Ti Ge Ge Ti Ge Ge Ti Ge Ge Ti Ge Ge Ti Ge Ge Ti Ge Ge Ti Ge Ge Ti Ge Ge Ti Ge Ge Ti Ge", "substrate_atoms": 40, "positions_from_the_learned_potential_A": [[-7.47, 7.46, 6.57], [-5.6, 9.34, 8.2], [-7.47, 7.47, 10.15], [-5.6, 9.34, 11.94], [-7.47, 7.47, 13.81], [-5.48, 9.32, 15.5], [-7.44, 7.64, 17.15], [-8.04, 6.18, 19.71], [-3.74, 3.73, 6.57], [-1.87, 5.6, 8.2], [-3.74, 3.74, 10.15], [-1.87, 5.6, 11.94], [-3.74, 3.74, 13.81], [-2.01, 5.63, 15.51], [-3.78, 3.56, 17.16], [-3.19, 5.03, 19.72], [-3.74, 7.46, 6.57], [-5.6, 5.6, 8.2], [-3.74, 7.47, 10.15], [-5.6, 5.6, 11.94], [-3.74, 7.47, 13.81], [-5.6, 5.6, 15.63], [-3.74, 7.48, 17.68], [-5.61, 5.61, 19.09], [-7.47, 11.2, 6.57], [-9.34, 9.34, 8.2], [-7.47, 11.21, 10.15], [1.87, 1.87, 11.94], [0.0, 0.0, 13.81], [1.73, 2.31, 15.96], [-10.49, 7.19, 17.89], [1.81, 2.47, 18.58], [-0.0, 3.73, 6.57], [-1.87, 1.86, 8.2], [-0.0, 3.74, 10.15], [-1.87, 1.87, 11.94], [-0.0, 3.74, 13.81], [-1.73, 1.44, 15.96], [-0.74, 4.03, 17.9], [-1.83, 1.26, 18.58], [-8.86, 8.54, 31.83], [-6.31, 8.08, 31.1], [-8.11, 6.15, 30.7], [-6.85, 10.57, 30.06], [-8.75, 8.72, 29.15], [-6.26, 8.08, 28.41], [-8.12, 6.22, 27.88], [-6.87, 10.59, 27.1], [-8.74, 8.72, 26.4], [-6.24, 8.09, 25.67], [-8.14, 6.23, 25.0], [-6.88, 10.6, 24.27], [-8.74, 8.73, 23.59], [-6.24, 8.08, 22.8], [1.86, 3.73, 22.13], [-6.89, 10.58, 21.23], [-8.67, 8.66, 20.86], [-6.13, 8.1, 19.94], [-2.64, 2.32, 31.83], [-0.08, 1.85, 31.1], [1.86, 3.66, 30.7], [-0.62, 4.34, 30.06], [-2.52, 2.49, 29.15], [-0.04, 1.85, 28.41], [1.84, 3.73, 27.88], [-0.64, 4.36, 27.1], [-2.51, 2.49, 26.4], [-0.02, 1.87, 25.67], [1.85, 3.74, 24.98], [-0.64, 4.32, 24.27], [-2.53, 2.45, 23.58], [-0.02, 1.87, 22.83], [-3.08, 4.95, 22.25], [-0.61, 4.36, 21.23], [-2.57, 2.54, 20.86], [-0.01, 1.86, 20.18], [-3.88, 7.3, 31.83], [-1.33, 6.83, 31.1], [-3.13, 4.9, 30.7], [-5.61, 5.59, 30.06], [-3.77, 7.47, 29.15], [-1.28, 6.83, 28.41], [-3.14, 4.97, 27.88], [-5.62, 5.61, 27.1], [-3.76, 7.47, 26.4], [-1.26, 6.85, 25.67], [-3.12, 4.98, 25.01], [-5.63, 5.59, 24.36], [-3.76, 7.46, 23.7], [-1.28, 6.87, 22.8], [-8.15, 6.24, 22.25], [-5.62, 5.6, 21.69], [-3.75, 7.47, 21.04], [-1.36, 6.84, 19.95]], "relaxed_positions_A": [[-7.47, 7.46, 6.57], [-5.6, 9.34, 8.2], [-7.47, 7.47, 10.15], [-5.6, 9.34, 11.94], [-7.47, 7.47, 13.81], [-5.46, 9.27, 15.54], [-7.47, 7.62, 17.23], [-8.06, 6.12, 19.73], [-3.74, 3.73, 6.57], [-1.87, 5.6, 8.2], [-3.74, 3.74, 10.15], [-1.87, 5.6, 11.94], [-3.74, 3.74, 13.81], [-2.01, 5.67, 15.54], [-3.75, 3.59, 17.23], [-3.17, 5.09, 19.74], [-3.74, 7.46, 6.57], [-5.6, 5.6, 8.2], [-3.74, 7.47, 10.15], [-5.6, 5.6, 11.94], [-3.74, 7.47, 13.81], [-5.61, 5.6, 15.64], [-3.74, 7.47, 17.63], [-5.61, 5.6, 19.15], [-7.47, 11.2, 6.57], [-9.34, 9.34, 8.2], [-7.47, 11.21, 10.15], [1.87, 1.87, 11.94], [0.0, 0.0, 13.81], [1.75, 2.36, 16.03], [-10.51, 7.15, 17.94], [1.8, 2.45, 18.63], [-0.0, 3.73, 6.57], [-1.87, 1.86, 8.2], [-0.0, 3.74, 10.15], [-1.87, 1.87, 11.94], [0.0, 3.74, 13.81], [-1.76, 1.38, 16.03], [-0.72, 4.06, 17.95], [-1.81, 1.29, 18.63], [-8.86, 8.54, 31.95], [-6.31, 8.08, 31.23], [-8.11, 6.15, 30.82], [-6.85, 10.57, 30.19], [-8.75, 8.71, 29.28], [-6.26, 8.08, 28.53], [-8.12, 6.22, 28.01], [-6.87, 10.59, 27.23], [-8.74, 8.71, 26.53], [-6.24, 8.09, 25.79], [-8.13, 6.23, 25.08], [-6.86, 10.61, 24.37], [-8.72, 8.74, 23.66], [-6.25, 8.07, 22.88], [1.86, 3.73, 22.22], [-6.92, 10.57, 21.3], [-8.68, 8.63, 20.92], [-6.16, 8.08, 20.0], [-2.63, 2.32, 31.95], [-0.08, 1.85, 31.23], [1.86, 3.66, 30.82], [-0.62, 4.34, 30.19], [-2.52, 2.49, 29.28], [-0.03, 1.85, 28.53], [1.84, 3.73, 28.01], [-0.64, 4.36, 27.23], [-2.51, 2.49, 26.53], [-0.02, 1.86, 25.79], [1.85, 3.73, 25.05], [-0.65, 4.33, 24.37], [-2.52, 2.45, 23.66], [-0.02, 1.87, 22.93], [-3.07, 4.97, 22.31], [-0.58, 4.37, 21.3], [-2.55, 2.57, 20.92], [-0.01, 1.87, 20.26], [-3.88, 7.3, 31.95], [-1.32, 6.83, 31.23], [-3.12, 4.9, 30.82], [-5.6, 5.59, 30.19], [-3.76, 7.47, 29.28], [-1.28, 6.83, 28.53], [-3.14, 4.97, 28.01], [-5.62, 5.61, 27.23], [-3.76, 7.47, 26.53], [-1.26, 6.85, 25.79], [-3.12, 4.98, 25.08], [-5.62, 5.6, 24.44], [-3.75, 7.47, 23.76], [-1.25, 6.87, 22.88], [-8.16, 6.24, 22.31], [-5.62, 5.6, 21.74], [-3.75, 7.47, 21.08], [-1.33, 6.87, 20.0]], "largest_force_eV_per_A": 0.025}, "notes_on_the_results": {"warnings": ["The joined cell has rearranged, moving an atom of Zn in LaZn by 1.4 Å, and another search could end elsewhere.", "In the joined cell, through much of the slab of LaZn, some distances between neighbours have changed by about 0.4 Å beyond any strain, so it may no longer have the structure that is named.", "Alone, the slab of TiGe₂ has rearranged, moving an atom of Ti by 1.6 Å. Its bare levels are that slab's, and the work is measured against it."]}, "run_times": ["structure search with the learned potential PET-MAD and D3 (94 atoms): 225 s on 16 vCPUs (AMD EPYC).", "r²SCAN+rVV10 relaxation of a slab in our DFT code, 2 runs (54 to 94 atoms): 96 to 267 s each on 16 vCPUs (Intel Xeon).", "r²SCAN+rVV10 single point of a slab in our DFT code, 2 runs (54 to 94 atoms): 69 to 247 s each on 16 vCPUs (Intel Xeon).", "r²SCAN+rVV10 relaxation of a slab in our DFT code, 3 runs (40 to 94 atoms): 185 to 1,559 s each on 16 vCPUs (Intel Xeon).", "r²SCAN+rVV10 single point of a slab in our DFT code, 3 runs (40 to 94 atoms): 238 to 2,541 s each on 16 vCPUs (Intel Xeon)."]}